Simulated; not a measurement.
{"formula": "Cs2TcP2", "space_group": "Ibam", "property": "band gap", "method": {"name": "HSE06, without phonons or spin–orbit coupling", "program": "dft", "known_error": "In our tests HSE06 closed several narrow gaps, of up to 0.3 eV, and an optical one of 0.75 eV. A zero can also be false where the real crystal has a lower symmetry."}, "notes": ["An atomic sphere holds only a third to three quarters of a 4d or 5d ion's spin."], "caution": "The crystal's structure or ground state is in some doubt; see the notes after the results.", "values": {"band_gap_eV": 0.0, "sizes_of_the_largest_moments_within_atomic_spheres_μB": {"Tc": 0.28}}, "structure": {"cell": {"a": 7.674, "b": 13.972, "c": 6.033}, "sites": [["Cs", "8j", 0.1519, 0.345, 0], ["Tc", "4a", 0, 0, 0.25], ["P", "8j", 0.1593, 0.0874, 0]], "relaxed_in": "r²SCAN+rVV10", "starting_structure": "a guess, made by putting other elements into another crystal's structure, and relaxing or resizing it with learned potentials"}, "ground_state": {"method": "r²SCAN+rVV10", "program": "dft", "energy_above_hull_meV_per_atom": 0, "band_gap_eV": 0.0, "magnetic_order": "ferromagnetic", "kind_of_order_is_decided_in_this_method": false}, "notes_on_the_results": {"notes": ["Neither spin has a gap at the Fermi level in HSE06.", "The remaining notes are on the crystal's structure and ground state.", "The magnetic order is undecided, since the lowest states are too close to rank with confidence. DFT often gives a metal weak moments that the real one lacks, so this one's may not be real."]}, "run_times": {"this_property": ["HSE06 single point with band energies (10 atoms, 48 k-points, bands at 5 k-points, spin-polarised): 28 s on 16 vCPUs (AMD EPYC)."]}}